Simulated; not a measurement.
{"subject": "A step of wet etching: the Si–N bond of Si(OH)₂F–NHSiH₃, attacked in water by two HF, with 3 further water molecules", "context": "The cluster is a free molecule that stands for one site of silicon nitride, with no lattice to hold it. The etchant is met in concentrated HF. Clusters and etchants are crossed systematically, so this needn't be a workable etch, and one step's rate isn't a film's etch rate.", "cluster_smiles": "O[Si:1](O)(F)[NH:2][SiH3]", "etchant_smiles": "[FH:3].F", "numbered_atoms": "1 is the centre, 2 leaves it, and 3 or an atom like it attacks. Protons on N, O, S and halogens are free to move, so the names are of the starting forms.", "total_charge": 0, "method": {"search": "A learned potential (OrbMol-v2), with a correction for the solvent that we fitted to DFT, searched at random for the complexes, intermediates and saddles, with protons passing directly or by way of the other molecules. It kept only paths on which the named etchant breaks the named bond, though a water may bind the centre too, and which leave the cluster's other bonds whole. So an attack by another of the molecules, on another bond or on a capping group may be faster. Most of that search ran on a quicker network that we taught to copy the potential, which then refined the lowest. All structures are closed shells, so no path by way of radicals, or of the solid's own electrons and holes, was searched.", "structures_and_vibrations": "B3LYP-D4 in PySCF, in a C-PCM continuum of water with SMD's radii (but at least 2 Å for metals), then converged the lowest candidates, followed each saddle downhill to both its ends by relaxations in short steps, and gave the vibrations, by differences of its forces. Its basis is def2-SVP on H to F, and def2-TZVP on heavier atoms without the main groups' f functions, with diffuse functions on N, chalcogens and halogens. Every structure, vibration and energy here is from DFT or beyond. ", "energies": "Final energies are single points by PySCF, in the def2-TZVPD basis with density fitting, in SMD's continuum of water at 25 °C, with SMD18's radii for Br and I and at least 2 Å for each metal. Elements past Kr have def2's scalar-relativistic core potentials, and there is no other relativity, no spin–orbit coupling and no counterpoise correction. The second continuum is C-PCM, with 1.2 times the van der Waals radii (1.32 Å for H, and at least 2.4 Å for metals) and no surface tensions. The values in a vacuum are on the same structures. There most ions with two or more negative charges don't bind their last electrons, which only the basis holds in. CCSD(T) is a composite estimate of its basis limit in a vacuum, with ωB97M-V's solvation energy added: Hartree–Fock in quadruple zeta, MP2's correlation extrapolated from triple and quadruple zeta (both by PySCF), and Psi4's DLPNO-CCSD(T) less its local MP2 in triple zeta, with its normal cut-offs, but for a tight one on pairs and looser ones on triples. The bases are jun-cc-pV(n+d)Z for H, B to F and Al to Cl, cc-pwCVnZ for the d block, and aug-cc-pwCVnZ less its highest diffuse shell for the heavier p block, with core potentials from Cu on. The d block's outer cores and the heavier p block's d shells are correlated, and other cores are frozen. On 14 small reactions of ours, the local approximation was 0.014 eV (0.6% of their mean size) from canonical CCSD(T) on average, and at most 0.04 eV (3%), and bound every complex a little too weakly.", "charges_and_bond_orders": "Charges, Wiberg's bond orders (both in intrinsic atomic orbitals) and frontier levels are ωB97M-V's in SMD. Atoms are numbered by their lines in that point's own structure, and angles are in degrees.", "free_energies": "A free energy adds to each method's energy the zero-point and thermal terms of a rigid rotor and harmonic oscillator, with Grimme's free-rotor entropy for soft modes, at 1 mol/L. Each state is the lowest arrangement that was found for it, with no symmetry number or entropy of conformers, so values are for one bond. Changes of conformer and of hydrogen bonds, the moves of protons away from an intermediate's centre or within the reactants' and products' complexes, and a metal's uptake of water are all taken to be fast.", "barriers_and_rates": "The barrier is the largest rise in free energy along the path, from the separate reactants, their complex, or any intermediate that is reached before that rise's top. B3LYP-D4, with estimated thermal terms, judges which minima off the path are so reached. But where such a minimum seemed deep enough to raise the barrier, and its way in lay within about 30 kJ/mol of that top, ωB97M-V at 25 °C settles it for all methods. Every method's barrier is along the path that is lowest by ωB97M-V, which needn't be its own lowest. Rates are Eyring's, with no tunnelling or recrossing. The continuum is that of pure water at 25 °C at every temperature, which is a rough stand-in for a hot or concentrated bath, and its own entropy is counted in the energy. Bringing molecules together costs a gas's entropy here, so a barrier from the separate reactants probably grows too fast with temperature, by roughly 15 kJ/mol in 100 K, and these rates give no reliable activation energy."}, "known_errors": "These calculations missed their check against measurements, in every method. On 31 measured rates of molecules in water, ωB97M-V's barriers are 13 kJ/mol (17%) off on average, which is over a hundredfold in rate. It orders 49 of 53 clearly different pairs of molecules' rates rightly, but its differences are about as far off as the measured ones are large. Against 19 etch rates of Si, Ge and their compounds, each taken as one site's barrier, it's 27 kJ/mol (30%) off, and orders only 16 of 21 clear pairs rightly, so it doesn't predict selectivities. Its 22 activation energies are 30 kJ/mol (51%) too low on average. No molecule tested an oxidation, fluoride's attack on Si, or any bond of Si or Ge but Si–O, and nothing tested HfO₂, ZrO₂, a low-k film or any III–V compound but AlN. For Si–N bonds, ωB97M-V's barriers are 38 kJ/mol (40%) too low on average against six etch rates of silicon nitride, and they wrongly make it faster than silica in dilute HF. In our own tests, three new searches in place of the one, with an earlier and less thorough way of following them up, moved 102 barriers by 4 kJ/mol (6%) on average, 13 of them by over 10, and by at most 26. Converging and vibrating the structures again in a triple-zeta basis on every atom moved 21 smaller cases' barriers by 1.2 kJ/mol (1.4%) on average, and by at most 4. The forces leave out the grid's response. Adding it, on a finer grid, moved 34 structures' free energies by 0.3 kJ/mol on average (0.4% of a typical barrier), and by at most 3.", "separate_reactants": {"about": "The zero of every level is the cluster alone at 1 mol/L, and the etchant together with its waters at 1 mol/L, each in the continuum. That leaves out the coming together of HF and HF from a dilute bath, whose free energy is +4 kJ/mol by ωB97M-V at 1 mol/L, from three waters round each.", "cluster": {"centre": "Si2", "centre's_charge": 1.97, "centre's_neighbours": [{"atoms": "Si2–N5", "group": "NH(Si), which leaves", "length_ang": 1.689, "bond_order": 0.81, "charge": -1.22, "hydrogen_bonds_accepted": 0}, {"atoms": "Si2–O1", "group": "OH", "length_ang": 1.632, "bond_order": 0.77, "charge": -0.91, "hydrogen_bonds_accepted": 0, "angle_from_the_leaving_atom": 114}, {"atoms": "Si2–O3", "group": "OH", "length_ang": 1.63, "bond_order": 0.76, "charge": -0.91, "hydrogen_bonds_accepted": 0, "angle_from_the_leaving_atom": 106}, {"atoms": "Si2–F4", "group": "F", "length_ang": 1.616, "bond_order": 0.61, "charge": -0.59, "hydrogen_bonds_accepted": 0, "angle_from_the_leaving_atom": 113}], "highest_filled_eV": -10.157, "lowest_empty_eV": 0.668}, "etchant_with_its_waters": {"molecules": "2 HF + 3 H₂O", "highest_filled_eV": -11.835}}, "mechanism": "associative: the centre takes a new group, and the bond breaks afterwards", "lowest_path_found": [{"point": "the reactants' complex", "molecules": "Si₂H₆NO₂F + 2 HF + 3 H₂O", "free_energy_at_25_C_kJ_per_mol": {"ωB97M-V": 20.5, "PBE0-D3(BJ)": 14.9, "r²SCAN-D4": 13.9, "LC-ωPBE-D3(BJ)": 20.6, "CCSD(T)": 22.7, "ωB97M-V in C-PCM": 21.9}, "energy_without_thermal_terms_by_ωB97M-V_kJ_per_mol": -36.1, "centre": "Si2", "centre's_charge": 1.96, "centre's_neighbours": [{"atoms": "Si2–N5", "group": "NH(Si), which leaves", "length_ang": 1.694, "bond_order": 0.8, "charge": -1.22, "hydrogen_bonds_accepted": 0}, {"atoms": "Si2–O1", "group": "OH", "length_ang": 1.623, "bond_order": 0.78, "charge": -0.93, "hydrogen_bonds_accepted": 0, "angle_from_the_leaving_atom": 111}, {"atoms": "Si2–O3", "group": "OH", "length_ang": 1.635, "bond_order": 0.75, "charge": -0.89, "hydrogen_bonds_accepted": 1, "angle_from_the_leaving_atom": 112}, {"atoms": "Si2–F4", "group": "F", "length_ang": 1.614, "bond_order": 0.61, "charge": -0.59, "hydrogen_bonds_accepted": 0, "angle_from_the_leaving_atom": 112}]}, {"point": "saddle 1", "what": "Between the two ends of its descents, Si2–F7 forms.", "unstable_mode_per_cm": "132i", "that_mode_mostly_changes": ["Si2–F7"], "free_energy_at_25_C_kJ_per_mol": {"ωB97M-V": 39.7, "PBE0-D3(BJ)": 46.8, "r²SCAN-D4": 38.0, "LC-ωPBE-D3(BJ)": 45.1, "CCSD(T)": 45.6, "ωB97M-V in C-PCM": 45.6}, "energy_without_thermal_terms_by_ωB97M-V_kJ_per_mol": -31.6, "centre": "Si2", "centre's_charge": 1.96, "centre's_neighbours": [{"atoms": "Si2–N5", "group": "NH₂(Si), which leaves", "length_ang": 1.818, "bond_order": 0.57, "charge": -0.98, "hydrogen_bonds_accepted": 0}, {"atoms": "Si2–O1", "group": "OH", "length_ang": 1.6, "bond_order": 0.84, "charge": -0.92, "hydrogen_bonds_accepted": 0, "angle_from_the_leaving_atom": 114}, {"atoms": "Si2–O3", "group": "OH", "length_ang": 1.624, "bond_order": 0.79, "charge": -0.89, "hydrogen_bonds_accepted": 0, "angle_from_the_leaving_atom": 115}, {"atoms": "Si2–F4", "group": "F", "length_ang": 1.624, "bond_order": 0.59, "charge": -0.6, "hydrogen_bonds_accepted": 0, "angle_from_the_leaving_atom": 97}, {"atoms": "Si2–F7", "group": "F", "length_ang": 2.34, "bond_order": 0.15, "charge": -0.61, "hydrogen_bonds_accepted": 2, "angle_from_the_leaving_atom": 76}]}, {"point": "intermediate 1", "what": "an adduct", "molecules": "Si₂H₇NO₂F₂ + HF + 3 H₂O", "free_energy_at_25_C_kJ_per_mol": {"ωB97M-V": -13.7, "PBE0-D3(BJ)": -9.1, "r²SCAN-D4": -16.4, "LC-ωPBE-D3(BJ)": -10.5, "CCSD(T)": -12.8, "ωB97M-V in C-PCM": -8.9}, "energy_without_thermal_terms_by_ωB97M-V_kJ_per_mol": -92.1, "centre": "Si2", "centre's_charge": 1.96, "centre's_neighbours": [{"atoms": "Si2–N5", "group": "NH₂(Si), which leaves", "length_ang": 1.981, "bond_order": 0.41, "charge": -0.94, "hydrogen_bonds_accepted": 0}, {"atoms": "Si2–O1", "group": "OH", "length_ang": 1.651, "bond_order": 0.72, "charge": -0.9, "hydrogen_bonds_accepted": 1, "angle_from_the_leaving_atom": 87}, {"atoms": "Si2–O3", "group": "OH", "length_ang": 1.668, "bond_order": 0.7, "charge": -0.89, "hydrogen_bonds_accepted": 1, "angle_from_the_leaving_atom": 86}, {"atoms": "Si2–F4", "group": "F", "length_ang": 1.682, "bond_order": 0.55, "charge": -0.63, "hydrogen_bonds_accepted": 0, "angle_from_the_leaving_atom": 178}, {"atoms": "Si2–F8", "group": "F", "length_ang": 1.635, "bond_order": 0.59, "charge": -0.6, "hydrogen_bonds_accepted": 0, "angle_from_the_leaving_atom": 86}]}, {"point": "saddle 2", "what": "Between the two ends of its descents, Si2–N5 breaks.", "unstable_mode_per_cm": "154i", "that_mode_mostly_changes": ["Si2–N5"], "free_energy_at_25_C_kJ_per_mol": {"ωB97M-V": -4.9, "PBE0-D3(BJ)": 2.4, "r²SCAN-D4": -6.6, "LC-ωPBE-D3(BJ)": 2.8, "CCSD(T)": -3.6, "ωB97M-V in C-PCM": 3.8}, "energy_without_thermal_terms_by_ωB97M-V_kJ_per_mol": -72.2, "centre": "Si2", "centre's_charge": 1.98, "centre's_neighbours": [{"atoms": "Si2–N5", "group": "NH₂(Si), which leaves", "length_ang": 2.366, "bond_order": 0.24, "charge": -0.97, "hydrogen_bonds_accepted": 0}, {"atoms": "Si2–O1", "group": "OH", "length_ang": 1.628, "bond_order": 0.78, "charge": -0.92, "hydrogen_bonds_accepted": 0, "angle_from_the_leaving_atom": 86}, {"atoms": "Si2–O3", "group": "OH", "length_ang": 1.624, "bond_order": 0.78, "charge": -0.93, "hydrogen_bonds_accepted": 0, "angle_from_the_leaving_atom": 87}, {"atoms": "Si2–F4", "group": "F", "length_ang": 1.647, "bond_order": 0.56, "charge": -0.62, "hydrogen_bonds_accepted": 0, "angle_from_the_leaving_atom": 173}, {"atoms": "Si2–F8", "group": "F", "length_ang": 1.624, "bond_order": 0.59, "charge": -0.59, "hydrogen_bonds_accepted": 0, "angle_from_the_leaving_atom": 79}]}, {"point": "the products' complex", "molecules": "SiH₂O₂F₃⁻ + SiH₆N⁺ + 3 H₂O", "free_energy_at_25_C_kJ_per_mol": {"ωB97M-V": -64.3, "PBE0-D3(BJ)": -52.3, "r²SCAN-D4": -64.7, "LC-ωPBE-D3(BJ)": -55.2, "CCSD(T)": -66.2, "ωB97M-V in C-PCM": -65.6}, "energy_without_thermal_terms_by_ωB97M-V_kJ_per_mol": -136.2, "centre": "Si2", "centre's_charge": 2.0, "centre's_neighbours": [{"atoms": "Si2–N5", "group": "NH₃(Si), which leaves", "length_ang": 3.773, "bond_order": 0, "charge": -0.8, "hydrogen_bonds_accepted": 0}, {"atoms": "Si2–O1", "group": "OH", "length_ang": 1.675, "bond_order": 0.68, "charge": -0.89, "hydrogen_bonds_accepted": 1}, {"atoms": "Si2–O3", "group": "OH", "length_ang": 1.663, "bond_order": 0.71, "charge": -0.89, "hydrogen_bonds_accepted": 1}, {"atoms": "Si2–F4", "group": "F", "length_ang": 1.641, "bond_order": 0.59, "charge": -0.61, "hydrogen_bonds_accepted": 0}, {"atoms": "Si2–F7", "group": "F", "length_ang": 1.698, "bond_order": 0.49, "charge": -0.64, "hydrogen_bonds_accepted": 0}, {"atoms": "Si2–F8", "group": "F", "length_ang": 1.725, "bond_order": 0.49, "charge": -0.64, "hydrogen_bonds_accepted": 1}]}], "barrier": {"at_25_C_kJ_per_mol": {"ωB97M-V": 39.7, "PBE0-D3(BJ)": 46.8, "r²SCAN-D4": 38.0, "LC-ωPBE-D3(BJ)": 45.1, "CCSD(T)": 45.6, "ωB97M-V in C-PCM": 45.6}, "range_over_the_methods_kJ_per_mol": 8.8, "that_range_as_percent_of_ωB97M-V's_barrier": 22, "by_ωB97M-V_it_runs": "from the separate reactants to saddle 1", "its_parts_by_ωB97M-V_kJ_per_mol": {"energy_in_a_vacuum": -24.0, "the_continuum": -7.6, "zero_point_energy": 15.7, "thermal_enthalpy": -0.7, "minus_T_times_entropy": 56.4}, "the_same_rise_by_the_structures'_B3LYP-D4_kJ_per_mol": 46.5}, "rates": [{"celsius": 25, "barrier_by_ωB97M-V_kJ_per_mol": 39.7, "log10_of_the_rate_per_second_with_1_mol_per_L_of_etchant_with_its_parts_together": {"ωB97M-V": 5.8, "PBE0-D3(BJ)": 4.6, "r²SCAN-D4": 6.1, "LC-ωPBE-D3(BJ)": 4.9, "CCSD(T)": 4.8, "ωB97M-V in C-PCM": 4.8}}, {"celsius": 80, "barrier_by_ωB97M-V_kJ_per_mol": 50.3, "log10_of_the_rate_per_second_with_1_mol_per_L_of_etchant_with_its_parts_together": {"ωB97M-V": 5.4, "PBE0-D3(BJ)": 4.4, "r²SCAN-D4": 5.7, "LC-ωPBE-D3(BJ)": 4.6, "CCSD(T)": 4.6, "ωB97M-V in C-PCM": 4.6}}], "another_path": {"mechanism": "associative: the centre takes a new group, and the bond breaks afterwards", "points": ["the reactants' complex", {"point": "saddle 3", "what": "Between the two ends of its descents, Si2–F8 forms, H18 moves from F7 to O11 and H19 moves from F8 to O9.", "unstable_mode_per_cm": "164i", "that_mode_mostly_changes": ["Si2–F8", "F8–H19"], "free_energy_at_25_C_kJ_per_mol": {"ωB97M-V": 44.1, "PBE0-D3(BJ)": 47.2, "r²SCAN-D4": 37.7, "LC-ωPBE-D3(BJ)": 48.0, "CCSD(T)": 55.4, "ωB97M-V in C-PCM": 54.9}, "energy_without_thermal_terms_by_ωB97M-V_kJ_per_mol": -24.2, "centre": "Si2", "centre's_charge": 1.92, "centre's_neighbours": [{"atoms": "Si2–N5", "group": "NH(Si), which leaves", "length_ang": 1.705, "bond_order": 0.79, "charge": -1.2, "hydrogen_bonds_accepted": 0}, {"atoms": "Si2–O1", "group": "OH", "length_ang": 1.649, "bond_order": 0.74, "charge": -0.92, "hydrogen_bonds_accepted": 0, "angle_from_the_leaving_atom": 124}, {"atoms": "Si2–O3", "group": "OH", "length_ang": 1.657, "bond_order": 0.7, "charge": -0.88, "hydrogen_bonds_accepted": 1, "angle_from_the_leaving_atom": 118}, {"atoms": "Si2–F4", "group": "F", "length_ang": 1.652, "bond_order": 0.55, "charge": -0.63, "hydrogen_bonds_accepted": 0, "angle_from_the_leaving_atom": 99}, {"atoms": "Si2–F8", "group": "F", "length_ang": 2.208, "bond_order": 0.19, "charge": -0.61, "hydrogen_bonds_accepted": 1, "angle_from_the_leaving_atom": 81}], "other_changing_bonds": [{"atoms": "F7–H18", "length_ang": 1.069, "bond_order": 0.48}, {"atoms": "F8–H19", "length_ang": 1.301, "bond_order": 0.27}, {"atoms": "O9–H19", "length_ang": 1.086, "bond_order": 0.55}, {"atoms": "O11–H18", "length_ang": 1.303, "bond_order": 0.34}]}, {"point": "intermediate 2", "what": "an adduct", "molecules": "Si₂H₆NO₂F₂⁻ + HF + H₃O⁺ + 2 H₂O", "free_energy_at_25_C_kJ_per_mol": {"ωB97M-V": 19.0, "PBE0-D3(BJ)": 19.8, "r²SCAN-D4": 9.1, "LC-ωPBE-D3(BJ)": 21.6, "CCSD(T)": 26.0, "ωB97M-V in C-PCM": 26.5}, "energy_without_thermal_terms_by_ωB97M-V_kJ_per_mol": -54.5, "centre": "Si2", "centre's_charge": 1.92, "centre's_neighbours": [{"atoms": "Si2–N5", "group": "NH(Si), which leaves", "length_ang": 1.723, "bond_order": 0.77, "charge": -1.19, "hydrogen_bonds_accepted": 0}, {"atoms": "Si2–O1", "group": "OH", "length_ang": 1.703, "bond_order": 0.63, "charge": -0.84, "hydrogen_bonds_accepted": 1, "angle_from_the_leaving_atom": 122}, {"atoms": "Si2–O3", "group": "OH", "length_ang": 1.692, "bond_order": 0.66, "charge": -0.86, "hydrogen_bonds_accepted": 1, "angle_from_the_leaving_atom": 123}, {"atoms": "Si2–F4", "group": "F", "length_ang": 1.717, "bond_order": 0.49, "charge": -0.66, "hydrogen_bonds_accepted": 0, "angle_from_the_leaving_atom": 92}, {"atoms": "Si2–F7", "group": "F", "length_ang": 1.733, "bond_order": 0.44, "charge": -0.62, "hydrogen_bonds_accepted": 1, "angle_from_the_leaving_atom": 90}]}, {"point": "saddle 4", "what": "Between the two ends of its descents, H21 moves from O9 to N5.", "unstable_mode_per_cm": "751i", "that_mode_mostly_changes": ["N5–H21", "O9–H21"], "free_energy_at_25_C_kJ_per_mol": {"ωB97M-V": 26.4, "PBE0-D3(BJ)": 24.6, "r²SCAN-D4": 15.3, "LC-ωPBE-D3(BJ)": 26.7, "CCSD(T)": 31.4, "ωB97M-V in C-PCM": 32.2}, "energy_without_thermal_terms_by_ωB97M-V_kJ_per_mol": -42.0, "centre": "Si2", "centre's_charge": 1.93, "centre's_neighbours": [{"atoms": "Si2–N5", "group": "NH(Si), which leaves", "length_ang": 1.792, "bond_order": 0.62, "charge": -1.1, "hydrogen_bonds_accepted": 1}, {"atoms": "Si2–O1", "group": "OH", "length_ang": 1.659, "bond_order": 0.75, "charge": -0.9, "hydrogen_bonds_accepted": 0, "angle_from_the_leaving_atom": 122}, {"atoms": "Si2–O3", "group": "OH", "length_ang": 1.699, "bond_order": 0.64, "charge": -0.83, "hydrogen_bonds_accepted": 1, "angle_from_the_leaving_atom": 116}, {"atoms": "Si2–F4", "group": "F", "length_ang": 1.738, "bond_order": 0.47, "charge": -0.62, "hydrogen_bonds_accepted": 1, "angle_from_the_leaving_atom": 90}, {"atoms": "Si2–F7", "group": "F", "length_ang": 1.693, "bond_order": 0.49, "charge": -0.64, "hydrogen_bonds_accepted": 0, "angle_from_the_leaving_atom": 89}], "other_changing_bonds": [{"atoms": "N5–H21", "length_ang": 1.376, "bond_order": 0.35}, {"atoms": "O9–H21", "length_ang": 1.163, "bond_order": 0.48}]}, "intermediate 1", "saddle 2", "the products' complex"], "barrier_at_25_C_kJ_per_mol": {"ωB97M-V": 44.1, "PBE0-D3(BJ)": 47.2, "r²SCAN-D4": 37.7, "LC-ωPBE-D3(BJ)": 48.0, "CCSD(T)": 55.4, "ωB97M-V in C-PCM": 54.9}}, "net_reaction": {"about": "That bond's reaction with the neutral reagent, between separate molecules in the continuum with no explicit water, each at 1 mol/L but for water, which is pure. Against eight measured equilibria, ωB97M-V's net reactions are 28 kJ/mol (109%) too favourable for the four in which HF replaces a borate's OH, and 6 (47%) off on average for the rest. Against the NBS tables (Wagman et al., J. Phys. Chem. Ref. Data 11, Suppl. 2, 1982), ωB97M-V in SMD hydrates a lone HF 14 kJ/mol (43%) too weakly, and a water 4 kJ/mol (16%) too strongly, which by itself makes the side with HF too high.", "smiles": "F + O[Si](O)(F)N[SiH3] >> N[SiH3] + O[Si](O)(F)F", "free_energy_at_25_C_kJ_per_mol": {"ωB97M-V": -64.5, "PBE0-D3(BJ)": -61.2, "r²SCAN-D4": -70.2, "LC-ωPBE-D3(BJ)": -59.4, "CCSD(T)": -65.1, "ωB97M-V in C-PCM": -66.2}, "energy_without_thermal_terms_by_ωB97M-V_kJ_per_mol": -56.2}, "other_saddles_or_held_points": {"about": "These are the structures' own B3LYP-D4 energies, with no thermal terms, above the reactants' complex. None is on the paths above.", "list": [{"between": ["intermediate 1", "an adduct"], "is_a_saddle": true, "energy_kJ_per_mol": 1.7, "changing_bonds_ang": ["O–H 1.16", "F–H 1.38", "O–H 1.26", "O–H 1.05"]}, {"between": ["an adduct", "an adduct"], "is_a_saddle": true, "energy_kJ_per_mol": 16.1, "changing_bonds_ang": ["N–H 1.27", "F–H 1.17"]}, {"between": ["intermediate 2", "an adduct"], "is_a_saddle": true, "energy_kJ_per_mol": 18.6, "changing_bonds_ang": ["O–H 1.20", "O–H 1.22"]}, {"between": ["the reactants' complex", "an adduct"], "is_a_saddle": true, "energy_kJ_per_mol": 40.9, "changing_bonds_ang": ["Si–F 2.22", "F–H 1.21", "F–H 1.08", "O–H 1.14", "O–H 1.28"]}]}, "starts_in_the_search": 8589, "series": ["Si–NHSiH₃, with OH or F on the centre, in which what changes is the number of F groups on the centre", "Si(OH)₂F–NHSiH₃ with each etchant"], "structures_ang": {"the separate cluster": ["O 1.959 0.740 -1.423", "Si 1.057 0.473 -0.090", "O 0.198 1.749 0.450", "F 2.207 0.160 1.001", "N -0.049 -0.793 -0.254", "Si -1.603 -1.010 0.503", "H 1.513 0.942 -2.260", "H 0.645 2.540 0.787", "H 0.229 -1.545 -0.888", "H -1.541 -0.565 1.915", "H -2.675 -0.238 -0.178", "H -1.939 -2.452 0.436"], "the reactants' complex": ["O -1.397 -0.553 -1.364", "Si 0.079 0.052 -1.665", "O 1.265 -0.456 -0.661", "F 0.477 -0.636 -3.071", "N 0.019 1.742 -1.766", "Si -1.368 2.786 -1.906", "F 0.234 -3.116 2.170", "F -2.389 -0.172 1.057", "O 1.527 -3.028 0.143", "O -0.605 -0.580 2.570", "O 1.524 0.881 1.653", "H -1.808 -0.413 -0.476", "H 1.416 0.055 0.179", "H 0.920 2.225 -1.775", "H -0.862 4.171 -2.047", "H -2.239 2.697 -0.707", "H -2.194 2.435 -3.089", "H 0.775 -3.098 1.292", "H -1.592 -0.357 1.738", "H 1.454 -2.104 -0.214", "H 1.158 -3.607 -0.544", "H 0.169 -0.025 2.300", "H -0.308 -1.515 2.466", "H 1.387 1.840 1.582", "H 2.361 0.774 2.134"], "saddle 1": ["O 0.382 2.397 0.520", "Si -0.897 1.438 0.459", "O -1.844 1.278 -0.850", "F -1.933 2.225 1.430", "N -0.742 -0.064 1.473", "Si 0.863 -0.951 1.617", "F 0.402 -0.007 -0.846", "F 2.397 0.082 -2.087", "O -2.525 -1.881 0.434", "O 2.687 2.470 -0.762", "O -0.995 -2.121 -1.807", "H 1.233 2.324 -0.001", "H -1.455 0.798 -1.597", "H -1.079 0.162 2.420", "H 0.869 -1.383 3.033", "H 0.832 -2.124 0.733", "H 1.970 -0.015 1.371", "H 1.534 0.033 -1.561", "H -1.456 -0.772 1.112", "H -2.537 -2.721 0.917", "H -2.061 -2.075 -0.420", "H 3.414 2.456 -0.120", "H 2.799 1.655 -1.293", "H -1.420 -1.851 -2.635", "H -0.439 -1.354 -1.541"], "intermediate 1": ["O -0.587 0.909 0.197", "Si -1.006 -0.339 1.195", "O -0.721 -1.932 0.791", "F -2.618 -0.386 0.715", "N 0.867 -0.296 1.839", "Si 1.572 1.329 2.223", "F -0.388 0.721 -3.586", "F -1.432 -0.004 2.738", "O 1.303 -2.342 -1.127", "O -2.180 1.815 -1.771", "O 1.177 0.273 -1.826", "H -1.275 1.242 -0.440", "H 1.458 -0.754 1.134", "H 1.008 -2.966 -1.808", "H 2.645 1.110 3.217", "H 0.506 2.175 2.788", "H 2.123 1.877 0.971", "H 0.927 -0.913 2.659", "H -3.051 1.394 -1.830", "H 0.580 -2.327 -0.462", "H 1.273 -0.706 -1.668", "H -1.664 1.442 -2.517", "H -1.498 -2.405 0.456", "H 0.671 0.586 -1.039", "H 0.312 0.497 -2.849"], "saddle 2": ["O 0.222 2.578 1.497", "Si -0.157 1.168 2.217", "O 0.742 -0.174 2.044", "F 0.362 1.578 3.725", "N -1.169 0.587 0.159", "Si -2.363 -0.720 0.244", "F 0.547 2.880 -1.165", "F -1.699 0.963 2.684", "O -0.055 -2.862 -1.646", "O 1.861 1.035 -1.963", "O 1.553 -1.109 -0.365", "H 0.253 2.666 0.521", "H 0.957 -0.545 1.152", "H -1.603 1.455 -0.169", "H -2.709 -1.219 -1.109", "H -3.579 -0.182 0.889", "H -1.788 -1.827 1.039", "H 1.121 2.090 -1.504", "H 2.405 -1.546 -0.209", "H -0.468 -3.515 -1.058", "H 0.419 -3.393 -2.306", "H 1.777 0.237 -1.370", "H 2.806 1.261 -1.976", "H -0.420 0.382 -0.509", "H 0.984 -1.786 -0.819"], "the products' complex": ["O 0.429 1.224 1.327", "Si -0.579 -0.074 1.652", "O -0.264 -1.623 1.134", "F -1.972 0.202 2.474", "N 0.289 2.084 -1.318", "Si -1.444 2.527 -1.683", "F -1.383 0.248 0.192", "F 0.221 -0.345 3.157", "O 0.969 -0.148 -2.825", "O 1.330 -2.898 3.032", "O -0.161 -2.240 -1.508", "H 1.924 -0.303 -2.878", "H 0.272 -2.185 1.739", "H 0.944 2.854 -1.505", "H -2.107 1.328 -2.218", "H -2.042 3.037 -0.437", "H -1.356 3.588 -2.707", "H 0.416 1.806 -0.314", "H 1.124 1.392 1.979", "H 0.606 1.259 -1.898", "H -0.194 -2.044 -0.537", "H 1.137 -2.079 3.522", "H 0.909 -3.602 3.550", "H 0.330 -3.072 -1.583", "H 0.602 -0.938 -2.347"], "saddle 3": ["O 1.710 0.614 -2.189", "Si 1.611 0.727 -0.547", "O 1.245 -0.723 0.165", "F 3.243 0.743 -0.291", "N 1.202 2.156 0.289", "Si -0.315 2.956 0.530", "F -1.782 -2.893 -1.232", "F -0.538 0.832 -1.046", "O -2.107 -0.630 -0.003", "O -0.651 -0.805 2.182", "O 0.586 -2.816 -1.327", "H 0.842 0.596 -2.618", "H 0.610 -0.726 0.918", "H 1.998 2.611 0.737", "H -0.917 3.525 -0.701", "H -0.002 4.105 1.426", "H -1.331 2.131 1.227", "H -0.714 -2.894 -1.277", "H -1.412 0.033 -0.509", "H -1.692 -0.764 0.902", "H -2.065 -1.513 -0.470", "H -0.716 -0.033 2.768", "H -0.672 -1.582 2.764", "H 0.875 -2.043 -0.757", "H 0.992 -3.609 -0.941"], "intermediate 2": ["O 1.696 -0.432 0.326", "Si 0.237 -1.176 0.791", "O -0.691 -0.311 1.910", "F 1.051 -2.010 2.053", "N -0.301 -2.645 0.068", "Si -1.243 -2.837 -1.367", "F -0.557 -0.275 -0.458", "F 0.690 3.396 0.899", "O 0.177 1.272 -2.560", "O 1.891 1.848 -0.747", "O -1.252 2.230 1.567", "H 2.461 -0.688 0.863", "H -1.049 1.253 1.714", "H -0.023 -3.504 0.538", "H -1.424 -4.298 -1.579", "H -0.588 -2.279 -2.580", "H -2.593 -2.222 -1.273", "H -0.481 1.956 -2.764", "H -0.203 2.864 1.228", "H 1.251 1.747 -1.543", "H -0.267 0.655 -1.939", "H 1.457 2.497 -0.110", "H 1.856 0.918 -0.283", "H -1.590 2.572 2.411", "H -0.502 -0.531 2.835"], "saddle 4": ["O -1.194 2.570 -1.629", "Si -0.531 1.476 -0.574", "O 0.814 1.866 0.389", "F 0.541 0.868 -1.800", "N -1.211 -0.167 -0.352", "Si -2.947 -0.368 -0.017", "F -1.534 2.037 0.669", "F 0.861 1.190 2.735", "O -0.034 -1.201 1.645", "O 2.607 -0.916 -1.539", "O 2.064 -2.339 0.696", "H -0.826 2.543 -2.524", "H 0.856 1.527 1.789", "H -0.911 -0.793 -1.107", "H -3.760 0.615 -0.767", "H -3.300 -1.740 -0.453", "H -3.184 -0.230 1.435", "H 2.290 -1.845 -0.138", "H 0.281 -0.477 2.231", "H 0.802 -1.678 1.286", "H -0.566 -0.714 0.732", "H 1.888 -0.261 -1.660", "H 3.416 -0.388 -1.457", "H 1.677 1.680 -0.012", "H 1.900 -3.254 0.422"]}, "run_times": ["search by a learned potential (OrbMol-v2) plus a model of solvation (25 atoms): 821 s on 32 vCPUs (Intel Xeon).", "convergence of saddles, with the descents to their ends, by B3LYP-D4 in C-PCM water, in PySCF, 8 runs (25 atoms): 288 to 2,181 s each on 8 vCPUs (AMD EPYC, Intel Xeon).", "relaxation of the lowest candidates by B3LYP-D4 in C-PCM water, in PySCF, 5 runs (25 atoms): 328 to 625 s each on 8 vCPUs (AMD EPYC, Intel Xeon).", "vibrations by B3LYP-D4 in C-PCM water, in PySCF, 9 runs (25 atoms): 763 to 1,032 s each on 16 vCPUs (AMD EPYC, Intel Xeon).", "def2-TZVPD single points in PySCF, in four functionals in SMD water, and in ωB97M-V also in C-PCM and a vacuum, 16 runs (2 to 25 atoms): 11 to 1,143 s each on 4 vCPUs (AMD EPYC, Intel Xeon).", "search by a learned potential (OrbMol-v2) plus a model of solvation, 2 runs (12 to 13 atoms): 90 to 159 s each on 16 vCPUs (AMD EPYC).", "relaxation of the lowest candidates by B3LYP-D4 in C-PCM water, in PySCF, 5 runs (2 to 13 atoms): 12 to 185 s each on 4 vCPUs (AMD EPYC).", "vibrations by B3LYP-D4 in C-PCM water, in PySCF, 5 runs (2 to 13 atoms): 7 to 370 s each on 4 vCPUs (AMD EPYC).", "search by a learned potential (OrbMol-v2) plus a model of solvation, 3 runs (2 to 7 atoms): 11 to 118 s each on 4 vCPUs (AMD EPYC)."]}